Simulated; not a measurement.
{"formula": "WMo2Te6", "space_group": "P-6m2", "property": "electric field gradients and quadrupole couplings", "method": {"name": "r²SCAN+rVV10", "program": "dft", "known_error": "In our tests on 74 crystals, 83 quadrupole couplings of various elements lay typically 10% from the measured ones, and within 25% four times in five, though small ones can be far off."}, "notes": ["The gradients are for atoms at rest. Vzz is the tensor's principal value of largest size. A coupling is the size of eQVzz/h, for the isotope's tabulated quadrupole moment Q (Stone, IAEA, INDC(NDS)-0833, 2021). A site's number counts its element's sites in the structure's order.", "Spin–orbit coupling is left out, which can move the gradients at and beside W and Te. In our tests it moved some heavy elements' by next to nothing, and Bi's in Bi₂Se₃ by over half.", "We haven't compared a gradient at W with measurement, so the known error doesn't cover it.", "The remaining notes are on the crystal's structure and ground state.", "Without spin–orbit coupling, a narrow gap in r²SCAN+rVV10 of a compound of Sb, Te, Hg or Tl can be too wide as well as too narrow.", "With spin–orbit coupling a gap in r²SCAN+rVV10 is usually too narrow, so it needn't be nearer the real one than the gap without."], "values": {"sites": {"W": {"Vzz_1e21_V_per_m2": -19.9, "asymmetry": 0.0}, "Mo": {"Vzz_1e21_V_per_m2": -7.02, "asymmetry": 0.0, "Vzz_axis": "along c", "isotope": "95Mo", "quadrupole_coupling_size_MHz": 3.74, "highest_NQR_line_MHz": 1.12}, "Te1": {"Vzz_1e21_V_per_m2": -19.6, "asymmetry": 0.0}, "Te2": {"Vzz_1e21_V_per_m2": -20.6, "asymmetry": 0.0}, "Te3": {"Vzz_1e21_V_per_m2": -16.7, "asymmetry": 0.0}}}, "structure": {"cell": {"a": 3.539, "c": 22.032}, "sites": [["W", "1a", 0, 0, 0], ["Mo", "2h", "1/3", "2/3", 0.3223], ["Te", "2g", 0, 0, 0.2408], ["Te", "2g", 0, 0, 0.4037], ["Te", "2h", "1/3", "2/3", 0.0817]], "relaxed_in": "r²SCAN+rVV10", "starting_structure": "a calculated one from the Alexandria database"}, "ground_state": {"method": "r²SCAN+rVV10", "program": "dft", "energy_above_hull_meV_per_atom": 22, "magnetic_order": "none"}, "notes_on_the_results": {"notes": ["By Löwdin's projections, Mo's d orbitals hold 5.46 electrons, and dxy + dx²−y² − (dxz + dyz)/2 − dz² is −0.01, with z along the axis of Vzz. These counts move charge from anions to cations, so they compare only between sites with like neighbours, and to about 0.03 electron. A positive imbalance makes Vzz more positive, but uneven p orbitals, which aren't counted, often outweigh it."]}, "run_times": {"this_property": ["r²SCAN+rVV10 single point with electric field gradients (9 atoms, 242 k-points): 24 s on 4 vCPUs (AMD EPYC).", "r²SCAN+rVV10 single point (9 atoms, 242 k-points): 32 s on 4 vCPUs (AMD EPYC).", "Together these used 3.7 vCPU-minutes."]}}